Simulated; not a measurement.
{"formula": "InAlSb2", "space_group": "P-4m2", "property": "band gap", "method": {"name": "HSE06, without phonons or spin–orbit coupling, but for the values that name the coupling", "program": "dft", "known_error": "In our tests on 150 semiconductors to which it gave 1 to 4 eV, HSE06 missed the measured gap by 0.3 eV on average, and was up to about 1 eV too narrow in ionic ones."}, "notes": ["The change that spin–orbit coupling makes to the gap is from HSE06 made self-consistent with it.", "In our tests on 16 gaps under 4 eV, HSE06 with the coupling was 0.2 eV narrower than measured on average, and it can be 1 eV narrower in an ionic crystal."], "values": {"band_gap_eV": 1.27, "gap_type": "direct", "valence_top_at": "Γ", "conduction_bottom_at": "Γ", "least_direct_gap_eV": 1.27, "band_gap_with_spin_orbit_eV": 1.03, "least_direct_gap_with_spin_orbit_eV": 1.03}, "structure": {"cell": {"a": 4.476, "c": 6.34}, "sites": [["In", "1a", 0, 0, 0], ["Al", "1c", 0.5, 0.5, 0.5], ["Sb", "2g", 0, 0.5, 0.2669]], "relaxed_in": "r²SCAN+rVV10", "starting_structure": "a calculated one from the Materials Project"}, "ground_state": {"method": "r²SCAN+rVV10", "program": "dft", "energy_above_hull_meV_per_atom": 8, "band_gap_eV": 1.0, "band_gap_with_spin_orbit_eV": 0.78, "magnetic_order": "none"}, "notes_on_the_results": {"notes": ["The remaining notes are on the crystal's structure and ground state.", "The crystal lies 8 meV per atom above another structure of this formula, one from Alexandria in space group I-42d."]}, "run_times": {"this_property": ["HSE06 single point with band energies (4 atoms, 108 k-points, bands at 2 k-points): 19 s on 16 vCPUs (Intel Xeon).", "HSE06 single point (4 atoms, 32 k-points): 11 s on 16 vCPUs (AMD EPYC).", "HSE06+SOC single point (4 atoms, 32 k-points): 17 s on 16 vCPUs (AMD EPYC).", "Together these used 13 vCPU-minutes."]}}